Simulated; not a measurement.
{"formula": "Li5NbO5", "space_group": "C2/m", "property": "effective masses", "method": {"name": "r²SCAN without spin–orbit coupling or phonons, as the bare bands' conductivity masses, averaged over each edge's carriers at 300 K", "program": "The DFT code and BoltzTraP2 26.3.1", "known_error": "In our tests against HSE06 with spin–orbit coupling, r²SCAN's mean masses were 8% off for the electrons of 12 semiconductors and 13% off for the holes of nine, which were mostly too light."}, "notes": ["A carrier's mass is the harmonic mean over directions.", "The distance to the next band is the least at one k-point, among the states within 0.1 eV of the edge.", "Coordinates of k are in the reciprocal axes of the conventional cell.", "The remaining notes are on the crystal's structure and ground state.", "In a wide-gap oxide of Ti, V, Nb, Ta, Mo or W, the gap in r²SCAN is typically 0 to 15% below the measured edge of absorption, by our tests."], "caution": "The crystal's structure or ground state is in some doubt; see the notes after the results.", "values": {"electron_mass_mₑ": 1.2, "electron_masses_by_direction_mₑ": {"along b": 0.61, "at 29° from the normal to the ab plane": 1.6, "at 29° from a": 6.6}, "electron_density_of_states_mass_mₑ": 2.0, "effective_density_of_conduction_states_at_300_K_per_cm3": 7.1e+19, "conduction_bottom_at": "Γ", "distance_to_the_next_conduction_band_eV": 0.05, "hole_mass_mₑ": 1.9, "hole_masses_by_direction_mₑ": {"at 27° from the normal to the ab plane": 1.3, "along b": 1.4, "at 27° from a": 19}, "hole_density_of_states_mass_mₑ": 6.6, "effective_density_of_valence_states_at_300_K_per_cm3": 4.3e+20, "valence_top_at": "near k = (0, 0.56, 0)", "distance_to_the_next_valence_band_eV": 0.08}, "structure": {"cell": {"a": 9.672, "b": 4.01, "c": 5.787, "beta": 108.76}, "sites": [["Li", "2a", 0, 0, 0], ["Li", "4i", 0.2875, 0, 0.1555], ["Li", "4i", 0.3091, 0, 0.6384], ["Nb", "2c", 0, 0, 0.5], ["O", "2d", 0, 0.5, 0.5], ["O", "4i", 0.1462, 0, 0.3263], ["O", "4i", 0.1576, 0, 0.8179]], "relaxed_in": "r²SCAN", "starting_structure": "a calculated one from the Materials Project"}, "ground_state": {"method": "r²SCAN", "program": "dft", "energy_above_hull_meV_per_atom": 10, "magnetic_order": "none"}, "notes_on_the_results": {"notes": ["The remaining notes are on the crystal's structure and ground state.", "Learned potentials relaxed some other structures of this formula and put them higher, and DFT didn't calculate them, so one may still be lower."]}, "run_times": {"this_property": ["r²SCAN single point with band energies, 2 runs (11 atoms, 100 k-points): 2 s (bands at 1 k-point) and 5 s (bands at 138 k-points) on 4 vCPUs (AMD EPYC).", "r²SCAN single point with band energies, 4 runs (11 atoms, 100 k-points): from 3 s (bands at 289 k-points) to 5 s (bands at 257 k-points) on 16 vCPUs, summing to 15 s.", "BoltzTraP2, band interpolation and Boltzmann transport (11 atoms, 7 bands, 644 irreducible k-points): 13 s on 4 vCPUs (Intel Xeon).", "Together these used 5.3 vCPU-minutes."]}}